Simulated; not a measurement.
{"formula": "PdSiTe3", "space_group": "C2/m", "property": "dielectric response", "method": {"name": "r²SCAN perturbation theory for the field, and r²SCAN+rVV10 finite displacements for the vibrations, at 0 K", "program": "dft", "known_error": "In our tests against measurements, in r²SCAN, electronic permittivities over 5, in transition metals' compounds, were typically 16% too high (12 crystals), and static ones under 20 in those compounds were 13% off (10, mostly measured at room temperature)."}, "notes": ["In our tests on crystals that have gaps under 1.5 eV and no Pb or Bi, the electronic permittivity was up to 40% off.", "The indices and the reflectance, at normal incidence, hold well below the gap and above the vibrations, and the polarisability is by Clausius and Mossotti's relation. A single permittivity is a mean over directions, and the single index and the reflectance follow from the mean electronic permittivity. The principal indices are listed lowest first, and the birefringence is their spread.", "Tensors have x along a and y in the plane of a and b, and a Born tensor is that of the atom at its site's listed position, with a row for each direction of the field. An element's sites are numbered in the structure's order.", "The listed frequencies are harmonic, at Γ and transverse, with each degenerate set given once. Stability away from Γ wasn't calculated.", "The values leave out spin–orbit coupling.", "The remaining notes are on the crystal's structure and ground state.", "Without spin–orbit coupling, a narrow gap in r²SCAN+rVV10 of a compound of Sb, Te, Hg or Tl can be too wide as well as too narrow."], "caution": "Some of these results are doubtful; see the notes after them.", "structure": {"cell": {"a": 15.757, "b": 3.89, "c": 10.029, "beta": 104.39}, "sites": [["Pd", "4i", 0.1143, 0, 0.4699], ["Si", "4i", 0.4118, 0, 0.1977], ["Te", "4i", 0.131, 0, 0.9677], ["Te", "4i", 0.3143, 0, 0.3628], ["Te", "4i", 0.424, 0, 0.7095]], "relaxed_in": "r²SCAN+rVV10", "starting_structure": "a guess, made by putting other elements into a structure that a learned potential had relaxed, and scaling its cell"}, "values": {"static_permittivity": 12.0, "electronic_permittivity": 11.3, "ionic_permittivity": 0.67, "refractive_index": 3.36, "principal_refractive_indices": [2.957, 3.27, 3.795], "birefringence": 0.838, "reflectance_below_the_gap": 0.293, "electronic_polarisability_Å3_per_formula_unit": 27.5, "static_permittivity_tensor": [[9.17, 0, 0.12], [0, 15.5, 0], [0.12, 0, 11.2]], "electronic_permittivity_tensor": [[8.78, 0, 0.25], [0, 14.4, 0], [0.25, 0, 10.7]], "born_charges_e": [{"site": "Pd", "mean": 0.25, "tensor": [[-0.34, 0, -0.04], [0, 1.25, 0], [0.17, 0, -0.15]]}, {"site": "Si", "mean": 1.95, "tensor": [[1.5, 0, -0.07], [0, 2.2, 0], [-0.14, 0, 2.15]]}, {"site": "Te1", "mean": -1.3, "tensor": [[-0.36, 0, -0.16], [0, -2.47, 0], [-0.13, 0, -1.08]]}, {"site": "Te2", "mean": -0.48, "tensor": [[-0.06, 0, 0.26], [0, -0.72, 0], [0.33, 0, -0.66]]}, {"site": "Te3", "mean": -0.42, "tensor": [[-0.74, 0, 0.01], [0, -0.27, 0], [-0.22, 0, -0.26]]}], "infrared_active_frequencies_cm-1": [53, 61, 79, 89, 128, 137, 153, 198, 211, 301, 376, 385], "permittivity_that_each_adds": [0.0, 0.06, 0.05, 0.04, 0.01, 0.0, 0.0, 0.0, 0.04, 0.27, 0.14, 0.06], "other_optical_frequencies_cm-1": [26, 33, 35, 44, 62, 73, 85, 130, 147, 164, 195, 210, 303, 358, 388], "highest_polar_longitudinal_frequency_cm-1": 389}, "ground_state": {"method": "r²SCAN+rVV10", "program": "dft", "energy_above_hull_meV_per_atom": 75, "magnetic_order": "none"}, "notes_on_the_results": {"notes": ["The least direct gap is only 0.90 eV in r²SCAN+rVV10, whose gaps are usually too narrow, so the electronic permittivity and the figures that grow with it may be too large. In our tests r²SCAN's ε∞ was 7% above measurement in GaAs, but 29% in Cu₂O, whose band edge has d states.", "Of the 0.67 that the ions add to the mean permittivity, 0.27 comes from the vibration at 301 cm⁻¹ (kinetic energy 84% Si and 16% Te), 0.14 from that at 376 cm⁻¹ (89% Si and 11% Te) and 0.06 from that at 61 cm⁻¹ (77% Te, 12% Pd and 11% Si). The polar vibrations' mean frequency, weighted by what each adds and taken over inverse squares, is 137 cm⁻¹.", "The lowest optical vibration's kinetic energy is 81% Te and 17% Pd, and the highest one's 89% Si and 11% Te.", "The structure's symmetry forbids piezoelectricity.", "The remaining notes are on the crystal's structure and ground state.", "The crystal's relaxation moved far from the starting structure."]}, "run_times": {"this_property": ["r²SCAN+rVV10 finite-difference Γ-point phonons with their ground state (10 atoms, 96 k-points): 2.7 min on 16 vCPUs (Intel Xeon).", "r²SCAN DFPT permittivity and Born charges with their ground state (10 atoms, 96 k-points, further k-points of its own for the field's response): 1.9 min on 16 vCPUs (Intel Xeon).", "Together these used 74 vCPU-minutes."]}}